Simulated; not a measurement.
{"formula": "Ti2Pt2SnSi", "space_group": "Pm", "property": "point defect", "of": {"defect": "C on Si's site", "site": ["Si", "1a", 0.2455, 0, 0.243]}, "method": {"name": "r²SCAN supercell at one k-point, searched from several starting structures in PBEsol, corrected for its size, and set against HSE06's band edges", "program": "VASP 6.6.1, with our DFT code for the band edges and the permittivity, and pydefect 0.10.1 for the correction"}, "notes": ["The remaining notes are on the crystal's structure and ground state.", "In an intermetallic compound, boride, carbide or silicide of a transition metal, the gap in r²SCAN can be too wide as well as too narrow.", "With spin–orbit coupling a gap in r²SCAN is usually too narrow, so it needn't be nearer the real one than the gap without."], "caution": "Some of these results are doubtful; see the notes after them.", "structure": {"cell": {"a": 10.441, "b": 4.257, "c": 10.469, "beta": 109.44}, "sites": [["Ti", "1a", 0, 0, 0], ["Ti", "1a", 0.2426, 0, 0.7536], ["Ti", "1a", 0.4903, 0, 0.4848], ["Ti", "1a", 0.751, 0, 0.2467], ["Ti", "1b", 0.1201, 0.5, 0.3632], ["Ti", "1b", 0.3687, 0.5, 0.1199], ["Ti", "1b", 0.627, 0.5, 0.8765], ["Ti", "1b", 0.8658, 0.5, 0.6202], ["Pt", "1a", 0.239, 0, 0.9987], ["Pt", "1a", 0.4962, 0, 0.7466], ["Pt", "1a", 0.7326, 0, 0.4838], ["Pt", "1a", 0.9999, 0, 0.2391], ["Pt", "1b", 0.1178, 0.5, 0.6361], ["Pt", "1b", 0.3673, 0.5, 0.357], ["Pt", "1b", 0.635, 0.5, 0.1321], ["Pt", "1b", 0.882, 0.5, 0.8826], ["Sn", "1a", 0.4977, 0, -0.0001], ["Sn", "1a", 0.7478, 0, 0.7452], ["Sn", "1a", 0.9951, 0, 0.4955], ["Sn", "1b", 0.3669, 0.5, 0.6165], ["Si", "1a", 0.2455, 0, 0.243], ["Si", "1b", 0.1203, 0.5, 0.8757], ["Si", "1b", 0.619, 0.5, 0.3671], ["Si", "1b", 0.875, 0.5, 0.1223]], "relaxed_in": "r²SCAN", "starting_structure": "a calculated one from the Open Quantum Materials Database"}, "values": {"host_band_gap_eV": 1.43, "stable_charges": [0, -2, -3], "transition_levels": [{"charges": "0/-2", "above_valence_band_eV": 0.96, "below_conduction_band_eV": 0.47}, {"charges": "-2/-3", "above_valence_band_eV": 1.13, "below_conduction_band_eV": 0.3}], "formation_energy_with_fermi_level_at_valence_band_top_eV": {"+2": 4.88, "+1": 4.8, "0": 4.7, "-1": 5.82, "-2": 6.62, "-3": 7.75, "-4": 9.39}, "formation_energy_with_fermi_level_in_mid_gap_eV": 4.7, "growth_for_these_energies": {"favours_the_defect": "most", "chemical_potentials_from_elements_at_0_K_eV": {"C": -0.37, "Si": -0.84}, "in_equilibrium_with": ["the phases into which the crystal would decompose, in its place", "solid TiPtSi from the Materials Project", "solid TiC from the Materials Project", "solid TiPt₅Si (structure by analogy)"]}, "unpaired_electrons": {"0": 0, "-2": 0, "-3": 1}, "capture_of_a_carrier": {"charge_before": -2, "captures": "hole", "zero_phonon_line_eV": 0.8, "relaxation_energy_eV": 0.09, "mean_phonon_energy_meV": null, "huang_rhys_factor": null, "classical_barrier_to_nonradiative_capture_eV": null, "emission_peak_if_radiative_eV": 0.71, "emission_width_at_300_K_eV": 0.16}}, "ground_state": {"method": "r²SCAN", "program": "our DFT code", "energy_above_hull_meV_per_atom": 27, "magnetic_order": "none"}, "notes_on_the_results": {"notes": ["Charges from +2 to −4 were calculated, in a supercell of 72 atoms whose images lie 10.4 Å apart. There, at one mean-value k-point, away from Γ, VASP relaxed 31 defect structures with PBEsol, and then, with r²SCAN, the best at each charge that the defect held. A relaxation stops, often at its first step in the second functional, once it is predicted to gain under 4 meV more in the first or 8 meV in the second, and that gain is counted. One that runs out of steps may have up to 50 meV left. The size correction (after Kumagai and Oba) uses a static permittivity of 23. Of three sites it is on the one that is lowest at a charge of 0, by 0.05 and 0.12 eV in PBEsol. Its other charges were started only there, and on another site its levels may differ. Of the four sites that Si has, only three were calculated.", "Aligned by the mean electrostatic potential, HSE06's valence-band top lies 0.21 eV below r²SCAN's, and its conduction-band bottom 0.22 eV above r²SCAN's, whose gap is 1.00 eV with the supercell's settings. These values leave out spin–orbit coupling, which narrows the ground state's gap by 0.12 eV. Unless it is said below, a deep level stays put while those edges move, so its depth changes by that edge's shift.", "The level (0/−2) takes more than one electron at once (negative U), and there the charge −1 lies 0.17 eV higher. No positive state was found to be stable in the gap (though the crossing (+1/0) lies only 0.11 eV inside the valence band).", "At a charge of 0, it has 4 Pt at 2.46 to 2.56 Å and 6 Ti at 2.88 to 2.96 Å, where Si had 4 Pt at 2.54 to 2.56 Å and 6 Ti at 2.94 to 2.99 Å. At a charge of −2, it has 3 Ti at 2.01 to 2.42 Å and 3 Pt at 2.24 to 2.68 Å, where Si had 4 Pt at 2.54 to 2.56 Å and 6 Ti at 2.94 to 2.99 Å (of which 3 Ti are now 3.66 to 3.83 Å away and 1 Pt is now 3.85 Å away), and lies 1.2 Å off the site. At a charge of −3, with one unpaired electron and 72% of the atoms' spin on four Ti, it has 3 Ti at 2.03 to 2.20 Å and 2 Pt at 2.24 to 2.44 Å, where Si had 4 Pt at 2.54 to 2.56 Å and 6 Ti at 2.94 to 2.99 Å (of which 3 Ti are now 3.66 to 3.95 Å away and 2 Pt are now 3.08 to 3.88 Å away), and lies 1.2 Å off the site, and one Ti atom has moved 0.7 Å towards the defect's site.", "At a charge of +2 it or the atoms near it can rearrange, but the best such structure that was found misses being stable by 0.18 eV where it comes nearest: it has 3 Pt at 2.26 to 2.33 Å and 3 Ti at 2.55 to 2.66 Å, where Si had 4 Pt at 2.54 to 2.56 Å and 6 Ti at 2.94 to 2.99 Å (of which 3 Ti are now 3.45 to 3.53 Å away and 1 Pt is now 3.34 Å away), and lies 0.7 Å off the site.", "These energies put the crystal 27 meV per atom above its competing phases of other formulas, which is within the functional's error, so it is taken as level with them, which narrows the chemical potentials' range or fixes them.", "At a charge of −2 the defect can capture a hole from the valence-band top, which frees 0.80 eV. The atoms then move, by 1.3 amu^½ Å in mass-weighted distance, and give 0.09 eV to phonons, so the emission peaks at 0.71 eV. They relax too little within the cell for the phonons' energy to be told from noise, but by a classical estimate the band is 0.16 eV wide at half its height at 300 K. As it came, that energy is 33 meV, for a Huang–Rhys factor of 2.7, which is only for information. The two states' parabolas cross 1.4 eV up, which is the classical barrier to capture without light. Any error in HSE06's gap passes into these energies. This capture is at the level (−1/−2), 0.80 eV above the valence-band top and 0.64 eV below the conduction-band bottom. That isn't among the levels above, since the state at a charge of −1 misses being stable by 0.17 eV where it comes nearest. In that state, with one unpaired electron and 76% of the atoms' spin on five Ti, it has 3 Ti at 2.04 to 2.44 Å and 3 Pt at 2.22 to 2.68 Å, where Si had 4 Pt at 2.54 to 2.56 Å and 6 Ti at 2.94 to 2.99 Å (of which 3 Ti are now 3.63 to 3.83 Å away and 1 Pt is now 3.76 Å away), and lies 1.1 Å off the site. With so little relaxation the barrier can't be told from noise either. In our tests in GaN, this method's emission peaks were 0.15 to 0.9 eV too low.", "At a charge of −4, where it isn't stable, the last carriers may be the band's own, which only so small a cell holds near the defect. An electron that might trap itself beside it wasn't sought. Only the nearest neighbours are listed, so longer bonds may be left out.", "The remaining notes are on the crystal's structure and ground state.", "The ground state's band edges weren't searched for again with spin–orbit coupling, so its gap with that may be too wide."], "on_the_method": {"known_error": "This sort of defect wasn't checked systematically, but donors' levels deeper than 0.1 eV were 0.4 eV from measured ones on average, and anion vacancies' 0.6 eV; formation energies were 0.5 eV off for Schottky and Frenkel pairs, nearly all in halides, and a like calculation of neutral oxygen vacancies was 0.8 eV off."}}, "run_times": {"this_property": ["Our DFT code, r²SCAN single point (24 atoms, 24 k-points): 27 s on 4 vCPUs (AMD EPYC).", "Our DFT code, HSE06 single point with band energies (24 atoms, 48 k-points, bands at 1 k-point): 5.6 min on 32 vCPUs (Intel Xeon).", "Our DFT code, r²SCAN single point with band energies (24 atoms, 48 k-points, bands at 4 k-points): 14 s on 16 vCPUs (AMD EPYC).", "Our DFT code, r²SCAN DFPT Γ-point phonons, permittivity and Born charges with their ground state (24 atoms, 60 k-points, further k-points of its own for the field's response): 6.5 min on 16 vCPUs (AMD EPYC).", "pydefect, finite-size charge corrections, 35 runs: 2 to 3 s each on 4 vCPUs (AMD EPYC), summing to 73 s.", "Its runs, timed or not, include those on the perfect crystal, and any on an element, but not those behind its hull of competing phases."]}}